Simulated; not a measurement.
{"formula": "Mg4ZrPt5", "space_group": "P4/mmm", "property": "electric field gradients and quadrupole couplings", "method": {"name": "r²SCAN", "program": "dft", "known_error": "These runs use the DFT code's usual PAW data, as the ground state did."}, "notes": ["The gradients are for atoms at rest. Vzz is the tensor's principal value of largest size. A coupling is the size of eQVzz/h, for the isotope's tabulated quadrupole moment Q (Stone, IAEA, INDC(NDS)-0833, 2021). A site's number counts its element's sites in the structure's order.", "Spin–orbit coupling is left out, which can move the gradients at and beside Pt. In our tests it moved some heavy elements' by next to nothing, and Bi's in Bi₂Se₃ by over half.", "The gradients are those of the magnetic state, whose order, uneven filling of the orbitals or slight distortion can give a site a gradient or an asymmetry that the structure's symmetry forbids. Where it makes a site's atoms differ, the largest is given. An NQR line leaves out the hyperfine field of that order, which would split it."], "caution": "Some of these results are doubtful; see the notes after them.", "structure": {"cell": {"a": 3.026, "c": 17.49}, "sites": [["Mg", "2g", 0, 0, 0.21], ["Mg", "2g", 0, 0, 0.4032], ["Zr", "1a", 0, 0, 0], ["Pt", "1d", 0.5, 0.5, 0.5], ["Pt", "2h", 0.5, 0.5, 0.1095], ["Pt", "2h", 0.5, 0.5, 0.3058]], "relaxed_in": "r²SCAN", "starting_structure": "a calculated one from the Alexandria database"}, "values": {"sites": {"Mg1": {"Vzz_1e21_V_per_m2": -0.14, "asymmetry": 0.0, "isotope": "25Mg", "quadrupole_coupling_size_MHz": 0.673, "highest_NQR_line_MHz": 0.202}, "Mg2": {"Vzz_1e21_V_per_m2": -0.32, "asymmetry": 0.0, "isotope": "25Mg", "quadrupole_coupling_size_MHz": 1.52, "highest_NQR_line_MHz": 0.457}, "Zr": {"Vzz_1e21_V_per_m2": -4.25, "asymmetry": 0.0, "isotope": "91Zr", "quadrupole_coupling_size_MHz": 18.1, "highest_NQR_line_MHz": 5.42}, "Pt1": {"Vzz_1e21_V_per_m2": 11.6, "asymmetry": 0.0, "Vzz_axis": "along c"}, "Pt2": {"Vzz_1e21_V_per_m2": 3.1, "asymmetry": 0.0, "Vzz_axis": "along c"}, "Pt3": {"Vzz_1e21_V_per_m2": 9.25, "asymmetry": 0.0, "Vzz_axis": "along c"}}}, "ground_state": {"method": "r²SCAN", "program": "dft", "energy_above_hull_meV_per_atom": 42, "magnetic_order": "antiferromagnetic", "kind_of_order_is_decided_in_this_method": false}, "notes_on_the_results": {"notes": ["At Pt1, a coarser mesh of k-points changes the gradient by 7%.", "At Pt2, a coarser mesh of k-points changes the gradient by 22%.", "By Löwdin's projections in the DFT code, Pt1's d orbitals hold 9.41 electrons, and dxy + dx²−y² − (dxz + dyz)/2 − dz² is −0.06, with z along the axis of Vzz; Pt2's d orbitals hold 9.15 electrons, and dxy + dx²−y² − (dxz + dyz)/2 − dz² is −0.04, with z along the axis of Vzz; Pt3's d orbitals hold 9.41 electrons, and dxy + dx²−y² − (dxz + dyz)/2 − dz² is −0.06, with z along the axis of Vzz. These counts move charge from anions to cations, so they compare only between sites with like neighbours, and to about 0.03 electron. A positive imbalance makes Vzz more positive, but uneven p orbitals, which aren't counted, often outweigh it.", "The gradient at Pt1, Pt2 and Pt3 is what is left of large parts that cancel.", "At Mg1, Mg2 and Zr, a coarser mesh of k-points may change the gradient by up to a quarter, or by 0.04 × 10²¹ V/m² where it is small.", "We haven't compared a gradient at Pt1, Pt2 and Pt3 with measurement, so the known error doesn't cover it.", "The remaining notes are on the crystal's structure and ground state.", "The magnetic order is undecided, since the lowest states are too close to rank with confidence. DFT often gives a metal weak moments that the real one lacks, so this one's may not be real."]}, "run_times": {"this_property": ["r²SCAN single point with electric field gradients (20 atoms, 578 k-points, spin-polarised): 77 s on 16 vCPUs (Intel Xeon).", "r²SCAN single point with electric field gradients on a coarser k-mesh as a check (20 atoms, 256 k-points, spin-polarised): 6.7 min on 4 vCPUs (Intel Xeon).", "r²SCAN single point (20 atoms, 256 k-points, spin-polarised): 33 s on 16 vCPUs (AMD EPYC).", "Together these used 56 vCPU-minutes."]}}